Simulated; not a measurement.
{"formula": "Ti3WAl", "space_group": "C2/m", "property": "magnetic moments under pressure", "method": {"name": "r²SCAN, from cells of slightly less and more volume with the shape and atoms relaxed, at 0 K", "program": "dft", "known_error": "In our tests of r²SCAN on three strongly magnetic metals, the net moment's fall with pressure was within 12% of the measured one in two of them, but three times too small in YFe₂, and in 29 crystals whose d ln m/d ln V was 1 or more, another meta-GGA found no magnetic order in half, and typically differed by a factor of two in the rest."}, "notes": ["The values leave out spin–orbit coupling.", "The remaining notes are on the crystal's structure and ground state.", "r²SCAN can give a metal moments that are too large, or that the real one lacks, and can choose the wrong order."], "structure": {"cell": {"a": 9.765, "b": 4.54, "c": 7.727, "beta": 106.67}, "sites": [["Ti", "4i", 0.055, 0, 0.351], ["Ti", "4i", 0.2524, 0, 0.7593], ["Ti", "4i", 0.4411, 0, 0.14], ["W", "4i", 0.1412, 0, 0.0495], ["Al", "4i", 0.3556, 0, 0.4458]], "relaxed_in": "r²SCAN", "starting_structure": "a calculated one from the Alexandria database"}, "values": {"log_moment_slope_with_log_volume": 3.67, "hydrostatic_bulk_modulus_GPa": 138}, "ground_state": {"method": "r²SCAN", "program": "dft", "energy_above_hull_meV_per_atom": 60, "magnetic_order": "ferromagnetic"}, "notes_on_the_results": {"notes": ["With 2% less and more volume (steps of 0.02 in ln V), and the shape and atoms relaxed, in the same magnetic order, the pressure changes by +2.86 and −2.65 GPa, which is a bulk modulus of 138 GPa. Each 1% of volume changes a by 0.34%, b by 0.28% and c by 0.36%, and the angles too.", "The integral of the spin density's size, which is 0.34 μB per atom, changes by −7.47% when squeezed and by +7.22% when stretched, so d ln m/d ln V is 3.67. The net moment changes by −0.062 and +0.058 μB per formula unit."]}, "run_times": {"this_property": ["r²SCAN relaxation in a fixed cell, 9 runs (10 atoms, 576 k-points, spin-polarised): from 20 s (1 step) to 84 s (3 steps) on 16 vCPUs, summing to 6.6 min."]}}